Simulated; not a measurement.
{"formula": "YSc12Al3", "space_group": "P4/mmm", "property": "Bader charges", "method": {"name": "r²SCAN, with Bader's analysis of the density", "program": "our DFT code", "known_error": "In our tests on over 100 crystals, our DFT code's and VASP's mean charges of an element differed by 0.01 e in the median, and by about 0.3 e at most, in perchlorates, where our DFT code's match a calculation with all the electrons."}, "notes": ["Sites are numbered by element in the order of the structure's list, and are given only where an element's atoms differ by 0.05 e or more.", "A Bader charge is not an oxidation state: in a salt it's usually smaller, and in an alloy it also counts how the atoms share the space.", "Our own script averages the atoms' charges, and gives any maximum of the density on a bond between two like atoms of a non-metal or metalloid to those atoms.", "Electrons between the atoms, as in an electride, count as an atom's unless the density has a maximum there.", "The remaining notes are on the crystal's structure and ground state.", "r²SCAN can give a metal moments that are too large, or that the real one lacks, and can choose the wrong order."], "caution": "Some of these results are doubtful; see the notes after them.", "structure": {"cell": {"a": 4.491, "c": 18.379}, "sites": [["Y", "1a", 0, 0, 0], ["Sc", "1c", 0.5, 0.5, 0], ["Sc", "1d", 0.5, 0.5, 0.5], ["Sc", "2h", 0.5, 0.5, 0.2619], ["Sc", "4i", 0, 0.5, 0.1407], ["Sc", "4i", 0, 0.5, 0.3804], ["Al", "1b", 0, 0, 0.5], ["Al", "2g", 0, 0, 0.2595]], "relaxed_in": "r²SCAN", "starting_structure": "a calculated one from the Alexandria database"}, "values": {"mean_charges_e": {"Y": null, "Sc": 0.66, "Al": -2.37}, "charges_of_unlike_sites_e": {"Sc1": -0.25, "Sc2": 0.84, "Sc3": 0.5, "Sc4": 0.67, "Sc5": 0.92}, "mean_basin_volumes_Å3": {"Y": 25.6, "Sc": 18.6, "Al": 37.3}, "electrons_outside_the_atoms_per_formula_unit": null}, "ground_state": {"method": "r²SCAN", "program": "our DFT code", "energy_above_hull_meV_per_atom": 70, "magnetic_order": "ferrimagnetic", "kind_of_order_is_decided_in_this_method": false}, "notes_on_the_results": {"notes": ["The density has maxima away from the nuclei, whose 1.23 electrons per formula unit belong to no atom.", "Some are so faint that a small change of the density could remove them. Y has +0.39 e with them and about +0.24 without, so its charge is not settled.", "The basins leave out 3% of the cell, where the density is under 0.001 electrons per bohr³ or belongs to no atom.", "The remaining notes are on the crystal's structure and ground state.", "The magnetic order is undecided, since the lowest states are too close to rank with confidence."]}, "run_times": {"this_property": ["Our DFT code, r²SCAN single point with Bader charges (16 atoms, 256 k-points, spin-polarised): 53 s on 16 vCPUs (AMD EPYC)."]}}